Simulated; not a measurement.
{"fragment": "CH3OH", "formula": "CH4O", "covered_by": "acac*, 3 in the cell, or 1.9 a nm²", "abbreviations": {"acac": "acetylacetonate, C5H7O2"}, "face": "Rh(111)", "about": "Part of a network of reactions for the thermal atomic layer deposition of Rh on itself. The slab was cut from the crystal at rev-vdW-DF2's lattice (a = 3.811 Å), and is 6.6 Å thick, with its lowest 50% of atoms held. In rev-vdW-DF2's tests of this slab with Cl, CO and an adatom, a finer k-mesh than the energies' moved an energy of adsorption by up to 0.01 eV (0.6%), a wider cell (where the site was the same) by 0.04 eV (2.1%), and more held layers by 0.06 eV (3.0%), where the percentages are of those energies' mean size. The clean slab has no moment in rev-vdW-DF2, but r²SCAN+rVV10 has a magnetic state that is 3 meV an atom lower, which isn't used.", "method": "Plane-wave PAW DFT in our DFT code. rev-vdW-DF2 made the structures and vibrations, from starts that learned potentials proposed, and r²SCAN+rVV10, optB88-vdW and RPBE are single points on those structures. optB88-vdW is close kin to rev-vdW-DF2, so their agreement shows little. RPBE has no dispersion, so it binds large fragments too weakly, to the slab and to each other. A star marks what is adsorbed. Energies are electronic, with no zero-point energy unless they say so. PET-MAD ran with D3 dispersion. The slab is Rh100, with its lowest 50 atoms held, in a cell of 1.57 nm² by 25 Å, with a dipole correction. Its k-mesh is 2×2 shifted for structures and 3×3 for energies, which are extrapolated from a Gaussian smearing of 0.2 eV. Each energy had a search for lower electronic states. rev-vdW-DF2's also tested for a magnet, and the other methods have spin only where it found one. In a bond or a structure the slab's atoms are marked (s) and the layer's (l), and z is from the slab's highest atom under the layer alone. Atoms count as bonded within 1.22 times the sum of their covalent radii plus 0.1 Å, and hollows of different stacking aren't told apart. Wavenumbers are with the slab held still, so by the reduced mass the stretch of a bond to one of its atoms is too low, by up to about half where that atom is much the lighter. The layer is held still too, so the stretch of a heavy atom's bond to one of its light atoms can be several times too low. The layer's copies are spectators, and whatever the equation names is added to them. Every structure has that same count, which stay whole on the slab but are arranged anew, and its energy is taken against the layer alone, as its own search arranged it, which needn't be the lowest way. What is added can squeeze the spectators into the rest of a small cell, which can cost more than on a wide face at this coverage. Only a metal atom that is added, bare or in a complex, may bond to spectators, and not if one of its ligands is their like. Any other bond to one counts as another species, and so as another step. Whether such a layer would form, or last at a process's temperature, isn't tested here.", "the_layer_alone_in_rev-vdW-DF2": {"copies_by_their_bonds": {"C to 1 Rh (×3); O to 1 Rh; O to 2 Rh": 3}}, "known_errors": ["Against 9 binding energies of H, O and small molecules on Ru, Rh and Ir, derived from measurements, the mean absolute error was 0.33 eV (29% of the mean size) in rev-vdW-DF2, 0.49 (43%) in r²SCAN+rVV10, 0.33 (29%) in optB88-vdW and 0.29 (25%) in RPBE. In rev-vdW-DF2, all of them were too strong. RPBE's error is mostly that of NH₃ and two alkanes, which it binds too weakly or not at all. In rev-vdW-DF2, 7 differences between them of over 0.2 eV (0.61 on average) were 25% off, and 100% had the right sign. So rev-vdW-DF2 missed our pass mark (0.2 eV and 25%, with differences under 50% off and 85% right in sign). Trends between faces are barely tested. No measured case had a halogen, a precursor or a large ligand, or was on Mo or a compound.", "That check is of clean faces. Among spectators only two values were checked, water's binding among O on Ru and CO's barrier to burning among O on Rh (with 0.44 of a layer, against the measured 0.5), and the mean absolute error was 0.18 eV (20% of the mean size) in rev-vdW-DF2, 0.33 (37%) in r²SCAN+rVV10, 0.18 (21%) in optB88-vdW and 0.27 (30%) in RPBE. These are too few for a pass.", "A lower arrangement may exist. A fragment that is no step's reactant has seldom had such a start.", "Of 161 random states and tops on covered faces, a search twice as long from another seed found one lower by over 0.1 eV for 29 (18%), by 1.12 eV at most, and only a higher one for 25. It found one for 1 of the 2 that had none.", "In 14 random cases with no spin in the narrower cells, VASP's r²SCAN+rVV10 gave the saddles' heights over their two ends within 0.008 eV of this program's on average (1.0% of their mean size), and 0.04 eV at worst."], "search": "The learned potential PET-MAD relaxed 56 starts, and then 32 changes to the lowest. Another learned potential relaxed the lowest again. DFT relaxed 4 of the proposed structures.", "reaction": "CH3OH(g) → CH3OH*", "its_energy_eV": {"covered": {"rev-vdW-DF2": -0.95, "r²SCAN+rVV10": -1.14, "optB88-vdW": -1.04, "RPBE": -0.05, "range": "1.09 eV, 137% of their mean size (0.19 eV without RPBE)", "signs": "agree"}, "clean": {"rev-vdW-DF2": -0.66, "r²SCAN+rVV10": -0.82, "optB88-vdW": -0.7, "RPBE": -0.03}}, "rise_from_the_clean_face_eV": {"rev-vdW-DF2": -0.3, "r²SCAN+rVV10": -0.32, "optB88-vdW": -0.34, "RPBE": -0.02, "range": "0.32 eV, 131% of their mean size (0.04 eV without RPBE)", "signs": "too near zero to tell"}, "in_rev-vdW-DF2": {"bonded": "O to 1 Rh", "bonded_on_the_clean_face": "O to 1 Rh", "bonds_to_the_slab_Å": {"O5–Rh(s)": [2.23]}, "own_bonds_Å": {"C1–H2": 1.1, "C1–H3": 1.1, "C1–H4": 1.1, "C1–O5": 1.44, "O5–H6": 1.0}, "bader_charge_e": 0.07, "bader_charges_e": {"C1": 0.45, "H2": 0.01, "H3": 0.01, "H4": 0.05, "O5": -1.07, "H6": 0.61}, "work_function_eV": {"the_layer_alone": 4.37, "with_it": 4.15}, "wavenumbers_cm-1": "74 109 169 186 207 276 820 975 1091 1128 1377 1410 1430 1438 2906 2977 3039 3220", "to_the_nearest_spectators_Å": ["H6–O(l) 1.72", "H4–O(l) 2.61", "O5–H(l) 2.62"], "structure_Å": "C1 0.00 0.00 2.95; H2 -0.10 -0.31 4.00; H3 1.06 0.05 2.66; H4 -0.45 0.99 2.80; O5 -0.71 -0.93 2.11; H6 -0.28 -1.83 2.20; Rh(s) -0.72 -0.62 -0.10; O(l) 0.81 -3.12 1.90; O(l) 0.15 3.21 1.58; H(l) -3.23 -0.32 2.50"}, "notes": ["Some of the clean face's values are from a cell of another width."], "run_times": ["a search for a fragment's layers with the learned potential PET-MAD (226 atoms): 5,466 s on 16 vCPUs (AMD EPYC).", "anneals by molecular dynamics, and relaxations with a learned potential, and not DFT (142 atoms): 129 s on one shared H100.", "relaxations with a learned potential, and not DFT, 2 runs (142 to 148 atoms): 2 s each on one shared H100.", "rev-vdW-DF2 relaxation of a slab in our DFT code, 8 runs (142 to 148 atoms): 173 to 460 s each on 16 vCPUs (AMD EPYC).", "a run of our DFT code that needed more memory (142 atoms): 953 s on 16 vCPUs (AMD EPYC).", "rev-vdW-DF2 single point on a slab in our DFT code, with a search for lower electronic states (142 atoms): 484 s on 32 vCPUs (AMD EPYC).", "a search for a fragment's poses with the learned potential PET-MAD (106 atoms): 303 s on 16 vCPUs (AMD EPYC).", "a search for a fragment's poses among spectators with the learned potential PET-MAD (148 atoms): 599 s on 16 vCPUs (AMD EPYC).", "rev-vdW-DF2 single point on a slab in our DFT code, with a search for lower electronic states, 3 runs (142 to 148 atoms): 87 to 1,393 s each on 16 vCPUs (AMD EPYC).", "r²SCAN+rVV10 single point on a slab in our DFT code, with a search for lower electronic states, 2 runs (142 to 148 atoms): 500 to 516 s each on 16 vCPUs (AMD EPYC).", "optB88-vdW single point on a slab in our DFT code, with a search for lower electronic states, 2 runs (142 to 148 atoms): 153 s each on 16 vCPUs (AMD EPYC).", "RPBE single point on a slab in our DFT code, with a search for lower electronic states, 2 runs (142 to 148 atoms): 143 to 144 s each on 16 vCPUs (AMD EPYC).", "rev-vdW-DF2 force constants of an adsorbate by finite differences in our DFT code (148 atoms): 1,830 s on 16 vCPUs (AMD EPYC)."]}